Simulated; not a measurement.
{"formula": "BaCaO2", "space_group": "Pnma", "property": "Bader charges", "method": {"name": "r²SCAN, with Bader's analysis of the density", "program": "our DFT code", "known_error": "In our tests on over 100 crystals, our DFT code's and VASP's mean charges of an element differed by 0.01 e in the median, and by about 0.3 e at most, in perchlorates, where our DFT code's match a calculation with all the electrons."}, "notes": ["A Bader charge is not an oxidation state: in a salt it's usually smaller, and in an alloy it also counts how the atoms share the space.", "Our own script averages the atoms' charges, and gives any maximum of the density on a bond between two like atoms of a non-metal or metalloid to those atoms.", "The remaining notes are on the crystal's structure and ground state.", "The gap in r²SCAN is typically 20 to 30% too narrow, by our tests."], "structure": {"cell": {"a": 6.256, "b": 3.713, "c": 12.127}, "sites": [["Ba", "4c", 0.0896, 0.25, 0.1421], ["Ca", "4c", 0.413, 0.25, 0.8926], ["O", "4c", 0.1561, 0.25, 0.752], ["O", "4c", 0.2158, 0.25, 0.4817]], "relaxed_in": "r²SCAN", "starting_structure": "a calculated one from the Materials Project"}, "values": {"mean_charges_e": {"Ba": 1.48, "Ca": 1.5, "O": -1.49}, "mean_basin_volumes_Å3": {"Ba": 24.4, "Ca": 12.5, "O": 16.8}}, "ground_state": {"method": "r²SCAN", "program": "our DFT code", "energy_above_hull_meV_per_atom": 59, "magnetic_order": "none"}, "run_times": {"this_property": ["Our DFT code, r²SCAN single point with Bader charges (16 atoms, 150 k-points): 15 s on 4 vCPUs (AMD EPYC)."]}}